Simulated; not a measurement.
{"formula": "In5S5Br", "space_group": "Pmn2_1", "property": "spontaneous polarisation and its reversal", "method": {"name": "r²SCAN, with a search for a non-polar structure from which the Berry phase could be followed, at 0 K", "program": "The DFT code, with our own scripts for that search", "known_error": "The error of these figures isn't known, since our tests against measurement counted no such run."}, "notes": ["Of six far references that were found, DFT was given only the two that a learned potential, PET-OMat, chose after relaxing each itself. No value here is the potential's.", "References were sought only in the crystal's primitive cell. An antipolar order that needs a larger cell wasn't tried, and could lie far lower, even below the crystal.", "The search can miss a real ferroelectric, as in our tests it did NaNO₂, which reverses by turning its groups.", "The remaining notes are on the crystal's structure and ground state.", "The gap in r²SCAN is typically 20 to 30% too narrow, by our tests."], "caution": "Some of these results are doubtful; see the notes after them.", "structure": {"cell": {"a": 3.954, "b": 9.14, "c": 15.134}, "sites": [["In", "2a", 0, 0.0232, 0], ["In", "2a", 0, 0.3165, 0.0474], ["In", "2a", 0, 0.3822, 0.646], ["In", "2a", 0, 0.6324, 0.8492], ["In", "2a", 0, 0.8969, 0.271], ["S", "2a", 0, 0.0638, 0.4078], ["S", "2a", 0, 0.27, 0.807], ["S", "2a", 0, 0.4434, 0.1973], ["S", "2a", 0, 0.5267, 0.4968], ["S", "2a", 0, 0.8037, 0.1067], ["Br", "2a", 0, 0.8998, 0.7054]], "relaxed_in": "r²SCAN", "starting_structure": "a measured one from the Crystallography Open Database"}, "values": {"spontaneous_polarisation_μC_per_cm2": null, "switching_barrier_upper_bound_meV_per_atom": null, "polar_well_depth_upper_bound_meV_per_atom": null, "ideal_switching_field_upper_bound_MV_per_cm": null}, "ground_state": {"method": "r²SCAN", "program": "dft", "energy_above_hull_meV_per_atom": 6, "magnetic_order": "none"}, "notes_on_the_results": {"notes": ["This run failed a check, so its figures are only in these notes, as calculated, and aren't given as values. The non-polar structure that was found is so distant that, without a firm path to it, it says little of the polar well.", "No polarisation or barrier is given. The reference is a non-polar structure halfway to the reversed crystal, but it has no gap, or one under 0.15 eV, in r²SCAN (whose gaps are usually too narrow). Each atom is taken straight to a nearby place of its kind in the reversed copy, so routes on which a group turns far, and most on which layers slide, aren't tried.", "Relaxed with its symmetry held, the reference has space group P2/c, and came out 228 meV per atom above the crystal.", "With its own axes and origin, it has a = 3.934 Å, b = 10.732 Å, c = 14.504 Å and beta = 98.67°, with In at 2a (0, 0, 0), In at 2e (0, 0.1939, 0.25), In at 2f (0.5, 0.8751, 0.25), In at 4g (0.183, 0.4419, 0.9016), S at 2e (0, 0.7324, 0.25), S at 4g (0.2635, 0.3508, 0.5077), S at 4g (0.4471, 0.033, 0.3695) and Br at 2f (0.5, 0.4637, 0.25).", "Another reference, in space group P2/c, lies 439 meV per atom above the crystal. It gives no polarisation, since it has no gap, or one under 0.15 eV, in r²SCAN (whose gaps are usually too narrow).", "The search found only far references, which take a large shear, or a shift of over 1.2 Å for some atom or 0.56 Å as a root mean square. A real crystal may well not switch by so long a route."]}, "run_times": {"this_property": ["The learned potential PET-OMat, screening of polarisation-switching paths (22 atoms, 6 paths): 59 s on 4 vCPUs (AMD EPYC).", "r²SCAN relaxation, 5 runs (22 atoms): from 28 s (20 k-points, 11 steps) to 62 s (162 k-points, 6 steps) on 16 vCPUs (Intel Xeon), summing to 4.0 min.", "r²SCAN single point (22 atoms, 168 k-points): 27 s on 16 vCPUs (Intel Xeon).", "Together these used 75 vCPU-minutes."]}}